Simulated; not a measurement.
{"formula": "MgIr4ZnGa2", "space_group": "P4/mmm", "property": "electric field gradients and quadrupole couplings", "method": {"name": "r²SCAN", "program": "dft", "known_error": "In our tests on 74 crystals, 83 quadrupole couplings of various elements lay typically 10% from the measured ones, and within 25% four times in five, though small ones can be far off."}, "notes": ["Spin–orbit coupling is left out, which can move the gradients at and beside Ir. In our tests it moved some heavy elements' by next to nothing, and Bi's in Bi₂Se₃ by over half."], "caution": "Some of these results are doubtful; see the notes after them.", "values": {"sites": null}, "structure": {"cell": {"a": 4.275, "c": 6.05}, "sites": [["Mg", "1a", 0, 0, 0], ["Ir", "4i", 0, 0.5, 0.2553], ["Zn", "1d", 0.5, 0.5, 0.5], ["Ga", "1b", 0, 0, 0.5], ["Ga", "1c", 0.5, 0.5, 0]], "relaxed_in": "r²SCAN", "starting_structure": "a calculated one from the Open Quantum Materials Database"}, "ground_state": {"method": "r²SCAN", "program": "dft", "energy_above_hull_meV_per_atom": 0, "magnetic_order": "none"}, "notes_on_the_results": {"notes": ["The gradients are for atoms at rest. Vzz is the tensor's principal value of largest size, in 10²¹ V/m², and η its asymmetry. C_Q is the size of eQVzz/h, for ¹⁹¹Ir, which has spin 3/2 and Q = +816 mb (Stone, IAEA, INDC(NDS)-0833, 2021). A site's number counts its element's sites in the structure's order. None is given as a value, since a gradient at Ir didn't settle.", "The gradient at Ir didn't settle, since its Vzz of about −1.21 changes by 0.69 on a coarser mesh of k-points.", "Vzz at other sites: Mg −0.09, Zn +0.26, Ga1 −1.23, Ga2 +1.31.", "At another element's site that isn't called unsure, a coarser mesh of k-points may change the gradient by up to a quarter, or by 0.04 × 10²¹ V/m² where it is small."]}, "run_times": {"this_property": ["r²SCAN single point with electric field gradients (8 atoms, 3,528 k-points, 800 eV cutoff): 46 s on 16 vCPUs (AMD EPYC).", "r²SCAN single point with electric field gradients (8 atoms, 1,694 k-points, 800 eV cutoff): 90 s on 4 vCPUs (AMD EPYC).", "Together these used 18 vCPU-minutes."]}}